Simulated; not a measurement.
{"formula": "Sr2SnN", "space_group": "Cmcm", "property": "Bader charges", "method": {"name": "r²SCAN+rVV10, with Bader's analysis of the density", "program": "our DFT code", "known_error": "In our tests on over 100 crystals, our DFT code's and VASP's mean charges of an element differed by 0.01 e in the median, and by about 0.3 e at most, in perchlorates, where our DFT code's match a calculation with all the electrons."}, "notes": ["A Bader charge is not an oxidation state: in a salt it's usually smaller, and in an alloy it also counts how the atoms share the space.", "Our own script averages the atoms' charges, and gives any maximum of the density on a bond between two like atoms of a non-metal or metalloid to those atoms.", "Electrons between the atoms, as in an electride, count as an atom's unless the density has a maximum there.", "The values leave out spin–orbit coupling."], "structure": {"cell": {"a": 3.736, "b": 20.797, "c": 5.19}, "sites": [["Sr", "4c", 0, 0.1142, 0.25], ["Sr", "4c", 0, 0.2834, 0.25], ["Sn", "4c", 0, 0.4602, 0.25], ["N", "4c", 0, 0.6967, 0.25]], "relaxed_in": "r²SCAN+rVV10", "starting_structure": "a calculated one from the Alexandria database"}, "values": {"mean_charges_e": {"Sr": 1.35, "Sn": -0.76, "N": -1.94}, "mean_basin_volumes_Å3": {"Sr": 20.0, "Sn": 40.0, "N": 20.8}}, "ground_state": {"method": "r²SCAN+rVV10", "program": "our DFT code", "energy_above_hull_meV_per_atom": 78, "magnetic_order": "none"}, "run_times": {"this_property": ["Our DFT code, r²SCAN+rVV10 single point with Bader charges (8 atoms, 450 k-points): 10 s on 16 vCPUs (Intel Xeon)."]}}